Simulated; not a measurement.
{"material": "amorphous Ti₀.₇Si₀.₃O₂ on monolayer MoS₂", "family": "amorphous insulators on monolayer channels", "design": {"channel": "MoS2", "host": "Ti", "guest": "Si", "share": 0.3, "nitrogen": 0}, "what": "one periodic stack of amorphous Ti₀.₇Si₀.₃O₂ and monolayer MoS₂, with two interfaces", "formula": "Mo12Ti28H8O84S24Si12", "method": "A stack is periodic, with one perfect trigonal prismatic sheet of 12 formula units between the two faces of a film of the insulator. The film was melted and quenched alone by the learned potential PET-MAD, with every mass set to 25 u, and four hydrogens on each face, which extra anions balance (two H₂O in an oxide). Restraints kept it within 21 Å, the anions apart, and each hydrogen on an anion near its face. That potential, with D3's dispersion, laid the sheet on the film and set the stack's height. Then r²SCAN+rVV10 relaxed its atoms for up to about eight steps at Γ, and r²SCAN at one other k-point lined up the sheet and the film's middle by the potentials at their atoms. The insulator's edges are medians over 6 cells of the glass alone, which PET-MAD quenched and r²SCAN relaxed. They are from PBE0 with 1/ε∞ of exact exchange, in one snapshot of PET-MAD's zero-point and 300 K vibrations. The sheet is cut from the 2H crystal, as r²SCAN+rVV10 relaxes that. Its edges are the free sheet's in HSE06, each moved as spin–orbit coupling moves r²SCAN's. The code is our DFT code, but for the crystal, the spin–orbit shifts and the glass's ε∞, which are VASP's.", "check_against_measurements": {"summary": "This method failed its check, against 20 barriers for holes by photoemission on MoS₂ and WS₂ of one or more layers. A change of insulator was 1.31 eV off (root mean square), where 0.5 was allowed and predicting no change gives 1.28. The values were 1.0 eV off, and the worst, one each of TiO₂ and ZnO, 2.5 eV. Three changes of channel on silica were 0.95 eV off, against 0.57. Six conduction edges by internal photoemission were from 0.4 eV too low to 1.4 eV too high. These figures are from before hydrogen was tethered to the anions in the melt. The channel's gap, which the barrier for electrons subtracts, is unchecked, as are the density, the permittivity and the bonds.", "properties": {}}, "caveats": ["The barriers rest on the dipoles of the film's faces, which the potential and the assumed amount of hydrogen set, and the standard errors leave that out. The potential feels no long-range field, and nothing keeps a film unpolarised. So a stack's barriers are for the film's middle, between faces whose own can differ by 2 eV. An insulator that is grown on a sheet may meet it quite differently, and its screening of the sheet's gap isn't included.", "A stack has a gap if r²SCAN gives it over 0.3 eV at its one k-point. The others are averaged in, and the mean is unsound if they are the majority.", "By our own rule, a cell is partly crystallised if its cations' strongest Bragg peak is over half a perfect crystal's. Glassy ones have 0.15 to 0.4 of it, and some lie between.", "The hybrid's gaps of these glasses can miss those of real films by about 2 eV either way. Silica's is 9.9 eV against a measured 8.9 (Afanas'ev and Stesmans, 2000).", "The quick quench leaves defects in some films, such as molecules of water, or silicon with under four anions."], "against_photoemission": "This very pair wasn't compared. In the check's TiO₂ on monolayer MoS₂, the barrier for holes is within 0.1 eV of one group's measured value. In the check's TiO₂ on multilayer MoS₂, the barrier for holes is 2.49 eV above one group's measured value. Those two groups' measurements conflict by about 2.5 eV, once the calculated change with thickness is allowed for. This design may miss by another amount.", "this_stack": {"electron_barrier_ev": 0.951, "hole_barrier_ev": 2.861, "r2scan_gap_at_one_k_point_ev": 1.429}, "mean_of_all_stacks": {"electron_barrier_ev": 1.023, "hole_barrier_ev": 2.79, "percent_with_a_gap": 100.0}, "partly_crystallised": false, "strongest_bragg_peak_of_the_cations": 0.2, "closest_pair_across_without_hydrogen": {"atoms": "S–O", "angstrom": 2.81}, "hydrogens_on_no_anion": 0, "oxygens_with_two_or_more_hydrogens": 1, "silicons_with_under_four_anions": 0, "quench_ps": 14.4, "structure_from_learned_potential": {"lattice_angstrom": [[11.0, 0.0, 0.0], [-5.5, 9.526, 0.0], [0.0, 0.0, 25.694]], "sites_fractional": [["Mo", 0.1594, 0.6644, 0.0616], ["S", 0.8257, 0.3315, 0.0017], ["S", 0.8247, 0.3314, 0.1227], ["Mo", 0.3257, 0.9971, 0.0616], ["S", 0.9913, 0.663, 0.0012], ["S", 0.9928, 0.6657, 0.1222], ["Mo", 0.1589, 0.1668, 0.0616], ["S", 0.8239, 0.8305, 0.001], ["S", 0.8249, 0.8306, 0.1223], ["Mo", 0.3258, 0.4979, 0.062], ["S", 0.9921, 0.1667, 0.0024], ["S", 0.9917, 0.1649, 0.1224], ["Mo", 0.4919, 0.8305, 0.0614], ["S", 0.1589, 0.4974, 0.0015], ["S", 0.1597, 0.499, 0.1227], ["Mo", 0.4919, 0.3306, 0.062], ["S", 0.1586, 0.9992, 0.0018], ["S", 0.1561, 0.9982, 0.1205], ["Mo", 0.6584, 0.664, 0.0618], ["S", 0.3263, 0.3321, 0.0014], ["S", 0.3254, 0.3314, 0.1225], ["Mo", 0.8246, 0.9973, 0.0619], ["S", 0.4921, 0.6638, 0.0013], ["S", 0.4924, 0.6652, 0.1222], ["Mo", 0.6584, 0.1642, 0.0619], ["S", 0.3256, 0.8308, 0.0008], ["S", 0.3263, 0.8307, 0.1218], ["Mo", 0.8254, 0.4975, 0.0621], ["S", 0.4914, 0.164, 0.0015], ["S", 0.4914, 0.1637, 0.1226], ["Mo", 0.9899, 0.8298, 0.0612], ["S", 0.659, 0.4973, 0.0015], ["S", 0.6589, 0.4981, 0.1225], ["Mo", 0.9921, 0.3323, 0.0625], ["S", 0.6586, 0.998, 0.0012], ["S", 0.6576, 0.9971, 0.1224], ["Ti", 0.4678, 0.2771, 0.7336], ["Ti", 0.0413, 0.5737, 0.4048], ["O", 0.6245, 0.6362, 0.6402], ["Si", 0.5676, 0.8538, 0.5385], ["O", 0.8212, 0.1652, 0.7236], ["O", 0.0706, 0.6777, 0.4649], ["O", 0.2424, 0.2432, 0.599], ["Ti", 0.3052, 0.9018, 0.7112], ["O", 0.7629, 0.9528, 0.8028], ["Ti", 0.8246, 0.3003, 0.4859], ["O", 0.5881, 0.0066, 0.5271], ["Si", 0.2983, 0.597, 0.5218], ["O", 0.4856, 0.9147, 0.7271], ["Si", 0.8121, 0.0393, 0.4113], ["O", 0.6006, 0.0756, 0.8066], ["Ti", 0.3405, 0.34, 0.516], ["O", 0.704, 0.8705, 0.4162], ["O", 0.3508, 0.5207, 0.6739], ["O", 0.9081, 0.2264, 0.8205], ["O", 0.0948, 0.8632, 0.8914], ["O", 0.118, 0.065, 0.2846], ["O", 0.4958, 0.8886, 0.3825], ["O", 0.3697, 0.3676, 0.7516], ["Ti", 0.8501, 0.8189, 0.5528], ["Si", 0.57, 0.7941, 0.3761], ["O", 0.6028, 0.22, 0.8883], ["O", 0.1976, 0.3411, 0.3616], ["O", 0.1228, 0.7926, 0.6816], ["O", 0.4756, 0.224, 0.7991], ["O", 0.9867, 0.7622, 0.26], ["O", 0.436, 0.855, 0.2547], ["Ti", 0.6712, 0.0076, 0.7593], ["O", 0.2322, 0.5103, 0.4691], ["O", 0.01, 0.7292, 0.8075], ["O", 0.1916, 0.0006, 0.6129], ["Ti", 0.081, 0.0125, 0.7496], ["O", 0.8985, 0.4724, 0.5277], ["O", 0.4667, 0.6307, 0.3873], ["Ti", 0.202, 0.8467, 0.5992], ["Ti", 0.2312, 0.2106, 0.3329], ["O", 0.8463, 0.972, 0.2407], ["O", 0.267, 0.9479, 0.2128], ["O", 0.1184, 0.1083, 0.6899], ["O", 0.5146, 0.4226, 0.5594], ["Ti", 0.9948, 0.6946, 0.7384], ["Ti", 0.0733, 0.0954, 0.62], ["O", 0.403, 0.3893, 0.4493], ["Si", 0.3008, 0.4586, 0.7322], ["O", 0.8962, 0.2055, 0.5206], ["Ti", 0.4535, 0.4966, 0.6218], ["O", 0.278, 0.7345, 0.8511], ["O", 0.095, 0.4932, 0.8134], ["O", 0.1543, 0.2595, 0.5036], ["O", 0.5211, 0.7957, 0.598], ["O", 0.1277, 0.3651, 0.7329], ["O", 0.8897, 0.0349, 0.8923], ["Ti", 0.6978, 0.4558, 0.5475], ["O", 0.4374, 0.0592, 0.4467], ["O", 0.7765, 0.6427, 0.5274], ["O", 0.4385, 0.7399, 0.5037], ["O", 0.257, 0.1336, 0.3913], ["O", 0.0302, 0.7375, 0.5643], ["O", 0.9274, 0.8514, 0.7334], ["O", 0.7184, 0.4393, 0.2838], ["O", 0.6714, 0.0703, 0.6397], ["O", 0.8739, 0.3408, 0.6486], ["Ti", 0.5557, 0.0757, 0.3932], ["Ti", 0.5461, 0.8947, 0.6568], ["O", 0.3571, 0.005, 0.858], ["O", 0.9923, 0.017, 0.5432], ["O", 0.4612, 0.3535, 0.6602], ["Si", 0.9029, 0.0784, 0.8315], ["O", 0.1787, 0.6232, 0.5499], ["Ti", 0.4114, 0.2236, 0.4303], ["Ti", 0.5552, 0.2794, 0.3032], ["Ti", 0.3679, 0.1787, 0.6269], ["O", 0.9428, 0.498, 0.7347], ["Ti", 0.2872, 0.4993, 0.4018], ["Si", 0.0411, 0.6262, 0.5246], ["O", 0.1943, 0.5838, 0.3758], ["O", 0.5612, 0.2666, 0.3863], ["O", 0.2162, 0.9634, 0.7682], ["O", 0.6502, 0.3309, 0.718], ["Ti", 0.8313, 0.9301, 0.3092], ["Ti", 0.2037, 0.8472, 0.8298], ["O", 0.9495, 0.6016, 0.3529], ["O", 0.0413, 0.0858, 0.8055], ["O", 0.3449, 0.5074, 0.5594], ["O", 0.6417, 0.8117, 0.3185], ["Ti", 0.9029, 0.5777, 0.2847], ["O", 0.2221, 0.9104, 0.316], ["Ti", 0.467, 0.0788, 0.5229], ["O", 0.4773, 0.1737, 0.2469], ["O", 0.4897, 0.1602, 0.5895], ["O", 0.5358, 0.0937, 0.3229], ["Si", 0.8317, 0.182, 0.6585], ["O", 0.7145, 0.8525, 0.5325], ["O", 0.8219, 0.6216, 0.6991], ["Ti", 0.7731, 0.7661, 0.6791], ["O", 0.9436, 0.0729, 0.4475], ["Ti", 0.9839, 0.3599, 0.7676], ["O", 0.7397, 0.4622, 0.613], ["O", 0.3124, 0.9154, 0.5432], ["O", 0.3797, 0.1053, 0.6947], ["O", 0.3459, 0.5892, 0.7738], ["O", 0.2184, 0.7391, 0.7606], ["O", 0.4076, 0.314, 0.312], ["O", 0.6533, 0.2869, 0.5047], ["O", 0.678, 0.8651, 0.6989], ["Si", 0.0747, 0.8992, 0.2985], ["Ti", 0.7945, 0.4397, 0.6783], ["Si", 0.995, 0.1396, 0.5045], ["O", 0.9416, 0.8671, 0.338], ["O", 0.8847, 0.8603, 0.6238], ["O", 0.925, 0.3985, 0.4307], ["Si", 0.5086, 0.13, 0.8389], ["O", 0.8596, 0.0772, 0.3511], ["Ti", 0.3799, 0.9791, 0.2703], ["O", 0.3572, 0.8716, 0.6445], ["O", 0.3631, 0.1857, 0.505], ["O", 0.9974, 0.5028, 0.2531], ["O", 0.9413, 0.1461, 0.6311], ["Si", 0.2416, 0.6338, 0.8008], ["O", 0.7314, 0.1273, 0.4278], ["H", 0.098, 0.5563, 0.2502], ["H", 0.2799, 0.0371, 0.2015], ["H", 0.5087, 0.8444, 0.2719], ["H", 0.9386, 0.024, 0.2255], ["H", 0.1303, 0.9302, 0.9201], ["H", 0.9414, 0.1073, 0.9177], ["H", 0.9948, 0.8239, 0.8874], ["H", 0.7006, 0.2482, 0.8861]]}, "structure_after_r2scan": {"lattice_angstrom": [[11.0, 0.0, 0.0], [-5.5, 9.526, 0.0], [0.0, 0.0, 25.694]], "sites_fractional": [["Mo", 0.0919, 0.6505, 0.0629], ["S", 0.7593, 0.3176, 0.0029], ["S", 0.7576, 0.3172, 0.1244], ["Mo", 0.2585, 0.983, 0.0631], ["S", 0.9244, 0.6503, 0.0023], ["S", 0.9248, 0.6505, 0.1239], ["Mo", 0.0924, 0.1514, 0.0631], ["S", 0.7584, 0.8177, 0.0021], ["S", 0.7576, 0.8165, 0.1239], ["Mo", 0.2585, 0.4841, 0.0629], ["S", 0.9254, 0.1526, 0.0036], ["S", 0.9255, 0.1508, 0.1242], ["Mo", 0.4253, 0.8172, 0.0627], ["S", 0.0913, 0.4836, 0.0023], ["S", 0.093, 0.4852, 0.1242], ["Mo", 0.425, 0.3172, 0.0626], ["S", 0.0919, 0.9841, 0.0026], ["S", 0.0912, 0.9836, 0.1238], ["Mo", 0.5917, 0.6506, 0.0628], ["S", 0.2583, 0.3173, 0.002], ["S", 0.2591, 0.3177, 0.1238], ["Mo", 0.7581, 0.9837, 0.0633], ["S", 0.425, 0.6503, 0.002], ["S", 0.4252, 0.651, 0.1237], ["Mo", 0.5917, 0.1503, 0.0631], ["S", 0.2586, 0.8169, 0.0019], ["S", 0.2586, 0.8158, 0.1233], ["Mo", 0.7579, 0.4838, 0.0632], ["S", 0.4245, 0.1494, 0.0023], ["S", 0.4251, 0.1511, 0.1231], ["Mo", 0.9242, 0.8169, 0.0631], ["S", 0.5918, 0.4839, 0.002], ["S", 0.591, 0.4838, 0.1237], ["Mo", 0.9256, 0.3185, 0.0639], ["S", 0.5923, 0.9843, 0.0021], ["S", 0.5912, 0.9834, 0.124], ["Ti", 0.4945, 0.2937, 0.7301], ["Ti", 0.055, 0.572, 0.4083], ["O", 0.6837, 0.6704, 0.6153], ["Si", 0.5741, 0.8558, 0.5377], ["O", 0.8588, 0.2005, 0.7175], ["O", 0.0868, 0.6706, 0.4702], ["O", 0.2588, 0.2355, 0.5948], ["Ti", 0.3417, 0.9262, 0.7157], ["O", 0.7827, 0.9844, 0.796], ["Ti", 0.8327, 0.2889, 0.4848], ["O", 0.6021, 0.0099, 0.5241], ["Si", 0.3135, 0.5885, 0.5223], ["O", 0.544, 0.9799, 0.7284], ["Si", 0.8232, 0.03, 0.41], ["O", 0.6448, 0.1358, 0.8199], ["Ti", 0.3493, 0.3331, 0.5144], ["O", 0.7173, 0.8604, 0.4125], ["O", 0.4188, 0.563, 0.6718], ["O", 0.9357, 0.2475, 0.8111], ["O", 0.106, 0.8631, 0.8889], ["O", 0.1358, 0.0607, 0.2848], ["O", 0.5056, 0.8782, 0.3835], ["O", 0.406, 0.3922, 0.7472], ["Ti", 0.8285, 0.7966, 0.5605], ["Si", 0.5801, 0.7849, 0.3738], ["O", 0.5817, 0.264, 0.894], ["O", 0.2079, 0.3344, 0.3611], ["O", 0.1477, 0.7988, 0.6871], ["O", 0.486, 0.2386, 0.7967], ["O", 0.0014, 0.7505, 0.2617], ["O", 0.4344, 0.8433, 0.2537], ["Ti", 0.7104, 0.0825, 0.7661], ["O", 0.2544, 0.4949, 0.4708], ["O", 0.0436, 0.731, 0.8037], ["O", 0.2137, 0.9997, 0.6152], ["Ti", 0.1033, 0.0192, 0.7482], ["O", 0.9082, 0.4619, 0.5286], ["O", 0.4801, 0.6206, 0.3854], ["Ti", 0.2186, 0.8422, 0.6054], ["Ti", 0.2448, 0.2043, 0.3331], ["O", 0.8677, 0.9708, 0.2399], ["O", 0.2665, 0.9551, 0.2162], ["O", 0.1369, 0.1118, 0.6888], ["O", 0.5326, 0.4211, 0.5547], ["Ti", 0.0062, 0.7016, 0.7355], ["Ti", 0.0867, 0.0881, 0.6176], ["O", 0.415, 0.3801, 0.4479], ["Si", 0.3482, 0.4923, 0.7276], ["O", 0.9047, 0.1955, 0.5201], ["Ti", 0.4989, 0.5182, 0.6154], ["O", 0.3012, 0.74, 0.8562], ["O", 0.1342, 0.5161, 0.8062], ["O", 0.1613, 0.2423, 0.5037], ["O", 0.5348, 0.8079, 0.5983], ["O", 0.1756, 0.4046, 0.723], ["O", 0.9138, 0.0585, 0.887], ["Ti", 0.7167, 0.4541, 0.5434], ["O", 0.4438, 0.0479, 0.447], ["O", 0.8036, 0.6462, 0.5251], ["O", 0.4444, 0.7379, 0.5043], ["O", 0.2661, 0.1238, 0.3915], ["O", 0.0507, 0.7167, 0.5741], ["O", 0.9449, 0.853, 0.7333], ["O", 0.7371, 0.4308, 0.2865], ["O", 0.7035, 0.0754, 0.6359], ["O", 0.8962, 0.3533, 0.6384], ["Ti", 0.5634, 0.0643, 0.3936], ["Ti", 0.5763, 0.9052, 0.6588], ["O", 0.3802, 0.0183, 0.8569], ["O", 0.9898, 0.0032, 0.5457], ["O", 0.4896, 0.3695, 0.6554], ["Si", 0.9275, 0.0996, 0.8264], ["O", 0.1889, 0.5992, 0.5518], ["Ti", 0.4225, 0.2152, 0.4294], ["Ti", 0.5698, 0.2713, 0.3036], ["Ti", 0.3872, 0.1865, 0.6242], ["O", 0.9685, 0.5092, 0.7276], ["Ti", 0.2999, 0.4915, 0.4011], ["Si", 0.0559, 0.6126, 0.5293], ["O", 0.2087, 0.5813, 0.3796], ["O", 0.575, 0.2574, 0.3877], ["O", 0.2375, 0.9743, 0.7691], ["O", 0.6737, 0.3257, 0.7151], ["Ti", 0.8396, 0.9241, 0.3078], ["Ti", 0.2328, 0.8558, 0.8316], ["O", 0.9634, 0.6055, 0.3582], ["O", 0.0623, 0.0976, 0.8019], ["O", 0.3702, 0.5076, 0.5602], ["O", 0.6477, 0.8072, 0.3153], ["Ti", 0.9215, 0.5709, 0.2892], ["O", 0.2335, 0.9027, 0.3179], ["Ti", 0.4698, 0.0689, 0.5225], ["O", 0.4975, 0.1694, 0.2466], ["O", 0.5059, 0.1601, 0.5887], ["O", 0.5404, 0.0818, 0.3235], ["Si", 0.8611, 0.1979, 0.6525], ["O", 0.7151, 0.8449, 0.5291], ["O", 0.8278, 0.6192, 0.6969], ["Ti", 0.8019, 0.7749, 0.6772], ["O", 0.9513, 0.0601, 0.4476], ["Ti", 0.026, 0.387, 0.759], ["O", 0.7474, 0.4608, 0.6107], ["O", 0.3276, 0.9045, 0.5478], ["O", 0.3988, 0.1208, 0.6944], ["O", 0.3903, 0.6117, 0.7739], ["O", 0.2931, 0.7828, 0.7664], ["O", 0.4224, 0.3071, 0.3134], ["O", 0.6647, 0.2851, 0.5021], ["O", 0.6877, 0.8468, 0.6922], ["Si", 0.0878, 0.8929, 0.2981], ["Ti", 0.8132, 0.4414, 0.6735], ["Si", 0.9999, 0.1244, 0.505], ["O", 0.9509, 0.8621, 0.3357], ["O", 0.927, 0.8784, 0.6282], ["O", 0.9404, 0.3928, 0.4318], ["Si", 0.5224, 0.1638, 0.8433], ["O", 0.8729, 0.0724, 0.3502], ["Ti", 0.387, 0.9737, 0.2701], ["O", 0.3789, 0.8721, 0.6522], ["O", 0.3739, 0.1784, 0.5046], ["O", 0.0236, 0.4966, 0.2645], ["O", 0.9732, 0.1616, 0.6282], ["Si", 0.2873, 0.6556, 0.8026], ["O", 0.742, 0.1176, 0.427], ["H", 0.1242, 0.5527, 0.2605], ["H", 0.2822, 0.0451, 0.2044], ["H", 0.5105, 0.8335, 0.2682], ["H", 0.9627, 0.0307, 0.2279], ["H", 0.1189, 0.9197, 0.9201], ["H", 0.9274, 0.1217, 0.9153], ["H", 0.0069, 0.7989, 0.8837], ["H", 0.6748, 0.2917, 0.9061]]}, "definitions": "The barrier for holes is the channel's valence edge less the insulator's, and that for electrons is the insulator's conduction edge less the channel's. By our own rule, the glass's valence edge passes over one filled level for every 20 anions, which in oxides usually puts it 0.2 to 0.7 eV under the highest, and with nitrogen can put it further. Its conduction edge passes over up to as many empty levels that are spread over fewer than ten atoms.", "run_times": ["r²SCAN and HSE06 on the channel in our DFT code, 2 runs (3 to 12 atoms): 8 to 30 s each on 16 vCPUs (AMD EPYC, Intel Xeon).", "melt, quench and vibrations of the glass with PET-MAD, 6 runs (108 atoms): 1,566 to 6,342 s each on 4 vCPUs (AMD EPYC, Intel Xeon).", "r²SCAN relaxation of the glass in our DFT code, 6 runs (108 atoms): 240 to 844 s each on 16 vCPUs (AMD EPYC, Intel Xeon).", "levels of the glass in our DFT code, once with HSE06 and twice with dielectric-dependent PBE0, 6 runs (108 atoms): 323 to 597 s each on 16 vCPUs (AMD EPYC, Intel Xeon).", "melt and quench of the film with PET-MAD, 16 runs (132 atoms): 2,001 to 2,601 s each on 4 vCPUs (AMD EPYC).", "relaxation of the sheet on the film with PET-MAD and D3, 16 runs (168 atoms): 571 to 911 s each on 4 vCPUs (AMD EPYC).", "r²SCAN+rVV10 relaxation of the stack in our DFT code, 16 runs (168 atoms): 74 to 304 s each on 16 vCPUs (AMD EPYC, Intel Xeon)."]}